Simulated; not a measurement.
{"formula": "Ti5Fe4In", "space_group": "P4/mmm", "property": "optical response and colour of a metal", "method": {"name": "r²SCAN", "program": "dft", "known_error": "In our tests on 21 metals, its reflectance near 633 nm missed the measured one by 4 percentage points in the median, but by 19 to 28 in copper, TiN and AuAl₂, and in an earlier test by 38 in VN."}, "notes": ["The spectrum is that of independent particles, without local fields or spin–orbit coupling. The free electrons' damping isn't calculated, but taken as 0.1 eV. The transitions between bands are smeared by 0.1 eV, and their lifetimes, which would smooth peaks and dips, are left out.", "A reflectance is a flat surface's at normal incidence, and the colour is that of its mirror reflection in daylight. They and ε are means over polarisations. The film is free-standing and has that mean ε, and the sunlight is AM1.5G. The sphere is far smaller than the wavelength, and a value for a range is a mean over photon energy. The dip is the lowest clear local minimum from 390 to 750 nm, and its place is only rough.", "These are the figures of the magnetic order that is given, and can change much with that order. The plasma energy and colour can be far off if the moments are false.", "The lowest plasmon is taken as the first energy at which ε₁ rises through zero with an ε₂ under 2, or under 5 if that zero is sharp. The strongest peak of energy loss can lie far higher. Over 8 eV ε₁ often grazes zero, so the plasmon can be many eV wide, and another zero could have counted. Its energy hasn't been tested against measurement.", "The remaining notes are on the crystal's structure and ground state.", "r²SCAN puts the magnetic metals Cr, Fe and Co too low in energy beside many of their compounds, so one that has been made can seem unstable, most of all where that element is among its competing phases.", "r²SCAN can give a metal moments that are too large, or that the real one lacks, and can choose the wrong order."], "caution": "The crystal's structure or ground state is in some doubt; see the notes after the results.", "values": {"unscreened_plasma_energy_of_free_electrons_eV": 4.03, "least_unscreened_plasma_energy_over_polarisations_eV": 3.03, "polarisation_of_plasmon_and_onset": "across c", "lowest_plasmon_eV": 14.68, "interband_onset_eV": null, "reflectance_percent": {"450 nm": 48, "550 nm": 50, "633 nm": 51, "650 nm": 51}, "permittivity_at_633_nm": {"ε1": 3.9, "ε2": 20}, "dip_in_reflectance": {"wavelength_nm": 440, "reflectance_percent": 47}, "interband_ε2": {"0.5 eV": 54, "0.75 eV": 36, "1 eV": 29, "1.25 eV": 27, "1.5 eV": 25, "2 eV": 20, "3 eV": 18, "5 eV": 10}, "colour_CIELAB": {"L*": 76, "a*": 0, "b*": 2, "C*": 2}, "sunlight_absorbed_by_an_opaque_piece_percent": 44, "daylight_through_a_10_nm_film_percent": 23, "width_of_hyperbolic_range_eV": 0.0, "absorption_of_a_small_sphere_in_water_um2_per_um3": {"400 to 700 nm": 12, "700 to 1350 nm": 5.3}, "mean_interband_ε2_from_800_to_2500_nm": 32}, "structure": {"cell": {"a": 3.024, "c": 16.097}, "sites": [["Ti", "1a", 0, 0, 0], ["Ti", "2g", 0, 0, 0.1852], ["Ti", "2g", 0, 0, 0.3673], ["Fe", "2h", 0.5, 0.5, 0.0929], ["Fe", "2h", 0.5, 0.5, 0.281], ["In", "1d", 0.5, 0.5, 0.5]], "relaxed_in": "r²SCAN", "starting_structure": "a calculated one from the Alexandria database"}, "ground_state": {"method": "r²SCAN", "program": "dft", "energy_above_hull_meV_per_atom": 29, "magnetic_order": "ferrimagnetic", "kind_of_order_is_decided_in_this_method": false}, "notes_on_the_results": {"notes": ["The free electrons' plasma energy is 4.03 eV (4.4 across c and 3.0 along c). The plasmon is given for light polarised across c, where the crystal conducts best. That polarisation's ε₁ first rises through zero at 1.14 eV, but with an ε₂ of 26 that is too damped to count as a plasmon. The lowest zero that is sharp, or has little loss, is the plasmon at 14.68 eV.", "Up to 8 eV, the mean ε₂ of the transitions between bands has a local peak of 21 at 3.6 eV. For light polarised across c, the ε₂ of the transitions between bands is already over 1 at 0.3 eV, the lowest energy that is looked at, so no onset is given. A clear window, in which it stays under 1 just above the plasmon, is looked for only where the plasmon lies under 5 eV.", "The absorption of a small sphere of it in water has no strong, clear peak between 0.5 and 5 eV, but rises to 49 μm² per μm³ by 5 eV. The sphere's plasmon needs ε₁ near −3.5 and a small ε₂.", "From 1.63 eV to 1.87 eV, ε₁ is negative for one polarisation and positive for another, and that is the widest of several such stretches. But to count as hyperbolic it has to be larger in size than ε₂ in both, and no such range is 0.05 eV wide. Within that stretch it comes nearest at 1.76 eV, where ε is 4.7 + 20i across c and −3.1 + 24i along c.", "The remaining notes are on the crystal's structure and ground state.", "The magnetic order is undecided, since the lowest states are too close to rank with confidence."]}, "run_times": {"this_property": ["r²SCAN single point with independent-particle optics (10 atoms, 576 k-points, 288-point k-mesh for the optics, 165 bands, k·p interpolation between the k-points, spin-polarised): 4.2 min on 4 vCPUs (AMD EPYC)."]}}